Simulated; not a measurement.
{"formula": "La2Si2O7", "space_group": "P-1", "property": "large polarons", "method": {"name": "r²SCAN, by Fröhlich's model and Feynman's solution of it, from the band masses, the Born charges and the vibrations at Γ", "program": "dft", "known_error": "In our tests on six simple semiconductors and halides, the electrons' coupling lay within 20% of the value that follows from measurements in five (listed by Devreese, arXiv:cond-mat/0004497) and was half of it in CuCl (whose measured phonon we took from memory), and holes, edges of d or f bands and compounds of Pb, Bi or Po weren't tested."}, "notes": ["Masses are in electron masses, at the polar phonons' energy from each band edge, and α is the Fröhlich coupling. The model leaves out short-range forces, which can trap a carrier whatever its α.", "Here k is in the reciprocal vectors of the cell that is given.", "The remaining notes are on the crystal's structure and ground state.", "A crystal with this formula and space group has been made, but this one began from another, predicted structure, and needn't have the same arrangement of atoms.", "The gap in r²SCAN is typically 20 to 30% too narrow, by our tests."], "caution": "The crystal's structure or ground state is in some doubt; see the notes after the results.", "values": {"electron_frohlich_coupling": 11.6, "electron_polaron_binding_meV": null, "electron_polaron_mass_m_e": null, "hole_frohlich_coupling": null, "hole_polaron_binding_meV": null, "hole_polaron_mass_m_e": null, "mean_longitudinal_polar_phonon_meV": 54}, "structure": {"cell": {"a": 6.857, "b": 6.949, "c": 12.534, "alpha": 86, "beta": 90.03, "gamma": 89.63}, "sites": [["La", "2i", 0.0531, 0.17, 0.1201], ["La", "2i", 0.12, 0.4157, 0.3621], ["La", "2i", 0.3499, 0.6763, 0.1004], ["La", "2i", 0.3573, 0.2457, 0.629], ["Si", "2i", 0.1457, 0.3457, 0.8832], ["Si", "2i", 0.155, 0.8738, 0.3921], ["Si", "2i", 0.3731, 0.7587, 0.5962], ["Si", "2i", 0.4888, 0.8227, 0.8215], ["O", "2i", 0.0019, 0.5027, 0.8196], ["O", "2i", 0.0076, 0.8287, 0.078], ["O", "2i", 0.0229, 0.2663, 0.5645], ["O", "2i", 0.0843, 0.07, 0.3274], ["O", "2i", 0.2293, 0.5818, 0.6187], ["O", "2i", 0.2447, 0.4045, 0.9941], ["O", "2i", 0.2933, 0.7328, 0.3235], ["O", "2i", 0.2916, 0.9172, 0.5001], ["O", "2i", 0.3092, 0.7836, 0.9027], ["O", "2i", 0.3229, 0.276, 0.81], ["O", "2i", 0.368, 0.0146, 0.136], ["O", "2i", 0.3742, 0.3606, 0.2052], ["O", "2i", 0.3962, 0.8954, 0.6986], ["O", "2i", 0.4216, 0.3234, 0.4436]], "relaxed_in": "r²SCAN", "starting_structure": "a calculated one from the Open Quantum Materials Database"}, "ground_state": {"method": "r²SCAN", "program": "dft", "energy_above_hull_meV_per_atom": 17, "magnetic_order": "none"}, "notes_on_the_results": {"notes": ["ε∞ is 3.39 and ε₀ is 14.2, and 1/ε∞ − 1/ε₀, as a mean over directions, is 0.223. The longitudinal polar modes that screen most lie between 23 and 129 meV. One mean stands for them only roughly.", "Electrons, at the zone-boundary point k = (0, 0, 0.5): the conductivity mass is 11, and α uses ⟨√m⟩² = 9.3. Summed over the polar modes, α is 11.60, and with a mean phonon of 54 meV the length √(ħ/2mω) is 2.8 Å. The polaron is bound by 919 meV, and its mass is 3100. With the band's anisotropy, the coupling adds to the polaron's mass, to first order, as α = 13.42 would in a round band. By direction and band, the masses run from about 3.5 to 21 or more, so one mass stands for them only roughly. The polaron's binding and mass count as no value, since so strongly coupled a carrier may well trap itself and hop, which a large polaron's model doesn't describe. Many carriers would lie further from the edge than the band was followed, so the conductivity mass and the polaron's mass are rough.", "Holes, at a point near k = (−0.09, 0.33, 0.5): the conductivity mass is 17, and α uses ⟨√m⟩² = 14. Summed over the polar modes, α is 13.99, and with a mean phonon of 54 meV the length √(ħ/2mω) is 2.3 Å. The polaron is bound by 1270 meV, and its mass is 11000. By direction and band, the masses run from about 8.1 to 48 or more, so one mass stands for them only roughly. The polaron's binding and mass are unsure, since so strongly coupled a carrier may well trap itself and hop, which a large polaron's model doesn't describe. None of these numbers for the holes counts as a value, since in r²SCAN another valley at a point near k = (0.5, 0, −0.5), or a flat stretch of the band, lies within 0.05 eV of their edge, and the model leaves that out.", "Each band within 0.12 eV of an edge is calculated out to 0.4 Å⁻¹ from it, and interpolated smoothly between the calculated directions. The conductivity mass is from the carriers' mean squared speed in those bands, by Boltzmann's weights. Their kT is set to two fifths of the phonons' energy, so that a parabolic band's current would be carried at that energy.", "For the coupling and the range of masses, a band is taken as a parabola in each direction, which understates α and the polaron's mass where it flattens further out. Where it doesn't reach the phonons' energy, the parabola is fitted where it comes nearest to that, and is rough. In the coupling, a split-off band counts by its Boltzmann factor at 300 K, or is left out if it's over 0.04 eV away and flat in some direction. A polaron's mass is the conductivity mass times the factor that Feynman's whole solution gives for the ellipsoid that best fits its band.", "The remaining notes are on the crystal's structure and ground state.", "The crystal lies 17 meV per atom above another structure of this formula, in space group P4_1."]}, "run_times": {"this_property": ["r²SCAN DFPT Γ-point phonons, permittivity and Born charges with their ground state (44 atoms, 16 k-points, further k-points of its own for the field's response): 2.2 min on 16 vCPUs (AMD EPYC).", "r²SCAN single point with band energies, 7 runs (44 atoms, 16 k-points): from 10 s (bands at 1 k-point) to 64 s (bands at 196 k-points) on 16 vCPUs (AMD EPYC), summing to 4.0 min.", "Together these used 1.7 vCPU-hours."]}}